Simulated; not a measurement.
{"formula": "Tl3InF4", "space_group": "Pmn2_1", "property": "orbital make-up of the electronic states", "method": {"name": "r²SCAN+rVV10, with Löwdin's projections of the states", "program": "our DFT code", "known_error": "In our tests on 61 crystals, our DFT code and VASP agreed within 0.05 eV on a centre and 1 point on a share nine times in ten, but another choice of orbitals often changes a share by 10 to 60% of itself, and typically moves a centre by 0.1 eV, or by 0.3 for an early metal's d and 0.7 for a metal's p."}, "notes": ["Our DFT code projects the states on free atoms' orbitals, made orthogonal by Löwdin's method, and our own script averages over energy, so counts and shares are approximate.", "A shell's centre is the mean energy of the middle 80% of its filled states, over all its element's atoms, and its marks are the means around their 10% and 90% points. Its count includes its share of the bonds, so a formally empty shell has one too.", "What a shell has below the lowest energy that is counted, as in the 2s bands of N, O and F, is left out, so its count can be short.", "Energies are from the valence-band top, and states are counted down to −12 eV, or −17 for Tl 6s and In 5s. A shell may have gaps between its marks, so its centre is a mean and needn't be a level. Weight in a distant band can pull a mark far out, and the centre too.", "The shares of the highest filled and the lowest empty state are means over any states that are degenerate with them. Those within 0.3 eV can differ, since a flatter band nearby can outweigh that state.", "The rest of the states lies in shells that aren't named, such as most elements' outer s, or in no orbital, as between the atoms.", "These states are calculated without spin–orbit coupling, which would split In 5p and Tl 6p.", "The remaining notes are on the crystal's structure and ground state.", "Without spin–orbit coupling, the gap in r²SCAN+rVV10 of a halide of Tl or Pb is typically about 10% too narrow.", "With spin–orbit coupling a gap in r²SCAN+rVV10 is usually too narrow, so it needn't be nearer the real one than the gap without."], "values": {"filled_shells": {"Tl 6s": {"electrons_per_atom": 1.7, "centre_eV": -4.28, "lower_mark_eV": -6.9, "upper_mark_eV": -1.8}, "Tl 6p": {"electrons_per_atom": 0.7, "centre_eV": -4.3, "lower_mark_eV": -6.6, "upper_mark_eV": -1.4}, "In 5s": {"electrons_per_atom": 1.3, "centre_eV": -2.5, "lower_mark_eV": -6.8, "upper_mark_eV": -0.4}, "In 5p": {"electrons_per_atom": 0.8, "centre_eV": -3.94, "lower_mark_eV": -6.7, "upper_mark_eV": -0.6}, "F 2p": {"electrons_per_atom": 5.6, "centre_eV": -4.68, "lower_mark_eV": -6.4, "upper_mark_eV": -3.1}}, "shares_within_0.3_eV_of_the_valence_band_top_percent": {"In 5s": 50, "F 2p": 17, "Tl 6s": 13, "In 5p": 12, "Tl 6p": 6, "the rest": 1}, "shares_within_0.3_eV_of_the_conduction_band_bottom_percent": {"Tl 6p": 68, "In 5p": 13, "F 2p": 5, "Tl 6s": 2, "In 5s": 1, "the rest": 11}, "shares_of_the_highest_filled_state_percent": {"In 5s": 55, "F 2p": 17, "In 5p": 13, "Tl 6s": 11, "Tl 6p": 3, "the rest": 1}, "shares_of_the_lowest_empty_state_percent": {"Tl 6p": 70, "In 5p": 14, "F 2p": 4, "the rest": 12}}, "structure": {"cell": {"a": 9.628, "b": 5.995, "c": 5.571}, "sites": [["Tl", "2a", 0, 0.2178, 0], ["Tl", "4b", 0.2496, 0.7569, 0.0257], ["In", "2a", 0, 0.7612, 0.503], ["F", "2a", 0, 0.4089, 0.3987], ["F", "2a", 0, 0.625, 0.8733], ["F", "4b", 0.2405, 0.6537, 0.5767]], "relaxed_in": "r²SCAN+rVV10", "starting_structure": "a calculated one from the Alexandria database"}, "ground_state": {"method": "r²SCAN+rVV10", "program": "our DFT code", "energy_above_hull_meV_per_atom": 37, "magnetic_order": "none"}, "run_times": {"this_property": ["Our DFT code, r²SCAN+rVV10 single point with density of states (16 atoms, 75 k-points, 600-point k-mesh for the density of states): 66 s on 16 vCPUs (Intel Xeon)."]}}